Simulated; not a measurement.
{"formula": "Mg4NiGa3", "space_group": "Pmm2", "property": "optical response and colour of a metal", "method": {"name": "r²SCAN", "program": "dft", "known_error": "In our tests on 21 metals, its reflectance near 633 nm missed the measured one by 4 percentage points in the median, but by 19 to 28 in copper, TiN and AuAl₂, and in an earlier test by 38 in VN."}, "notes": ["The spectrum is that of independent particles, without local fields or spin–orbit coupling. The free electrons' damping isn't calculated, but taken as 0.1 eV. The transitions between bands are smeared by 0.1 eV, and their lifetimes, which would smooth peaks and dips, are left out.", "A reflectance is a flat surface's at normal incidence, and the colour is that of its mirror reflection in daylight. They and ε are means over polarisations. The film is free-standing and has that mean ε, and the sunlight is AM1.5G. The sphere is far smaller than the wavelength, and a value for a range is a mean over photon energy. The dip is the lowest clear local minimum from 390 to 750 nm, and its place is only rough.", "The lowest plasmon is taken as the first energy at which ε₁ rises through zero with an ε₂ under 2, or under 5 if that zero is sharp. The strongest peak of energy loss can lie far higher. Over 8 eV ε₁ often grazes zero, so the plasmon can be many eV wide, and another zero could have counted. Its energy hasn't been tested against measurement."], "values": {"unscreened_plasma_energy_of_free_electrons_eV": 5.6, "least_unscreened_plasma_energy_over_polarisations_eV": 3.32, "polarisation_of_plasmon_and_onset": "along a", "lowest_plasmon_eV": 13.25, "interband_onset_eV": null, "reflectance_percent": {"450 nm": 68, "550 nm": 63, "633 nm": 67, "650 nm": 68}, "permittivity_at_633_nm": {"ε1": -9.1, "ε2": 26}, "dip_in_reflectance": {"wavelength_nm": 550, "reflectance_percent": 63}, "interband_ε2": {"0.5 eV": 92, "0.75 eV": 51, "1 eV": 30, "1.25 eV": 27, "1.5 eV": 30, "2 eV": 25, "3 eV": 17, "5 eV": 3.5}, "plasmonic_quality_−ε1/ε2_at_633_nm": 0.35, "colour_CIELAB": {"L*": 84, "a*": 3, "b*": -3, "C*": 4}, "sunlight_absorbed_by_an_opaque_piece_percent": 30, "daylight_through_a_10_nm_film_percent": 16, "width_of_hyperbolic_range_eV": 0.0, "absorption_of_a_small_sphere_in_water_um2_per_um3": {"400 to 700 nm": 11, "700 to 1350 nm": 3.3}, "mean_interband_ε2_from_800_to_2500_nm": 41}, "structure": {"cell": {"a": 3.319, "b": 4.17, "c": 10.245}, "sites": [["Mg", "1a", 0, 0, 0], ["Mg", "1b", 0, 0.5, 0.346], ["Mg", "1c", 0.5, 0, 0.5344], ["Mg", "1d", 0.5, 0.5, 0.832], ["Ni", "1a", 0, 0, 0.7378], ["Ga", "1b", 0, 0.5, 0.6196], ["Ga", "1c", 0.5, 0, 0.254], ["Ga", "1d", 0.5, 0.5, 0.106]], "relaxed_in": "r²SCAN", "starting_structure": "a guess, made by putting other elements into a known structure and scaling its cell"}, "ground_state": {"method": "r²SCAN", "program": "dft", "energy_above_hull_meV_per_atom": 78, "magnetic_order": "none"}, "notes_on_the_results": {"notes": ["The free electrons' plasma energy is 5.60 eV (7.1 along a, 5.8 along b and 3.3 along c). The plasmon is given for light polarised along a, where the crystal conducts best. With the transitions between bands, the lowest plasmon lies at 13.25 eV, where that polarisation's ε₁ rises through zero and ε₂, with the free electrons' part, is 0.34.", "Up to 8 eV, the mean ε₂ of the transitions between bands has a local peak of 34 at 1.7 eV. For light polarised along a, the ε₂ of the transitions between bands is already over 1 at 0.3 eV, the lowest energy that is looked at, so no onset is given. A clear window, in which it stays under 1 just above the plasmon, is looked for only where the plasmon lies under 5 eV.", "At 633 nm, depending on the polarisation, it reflects 73% along a, 65% along b and 65% along c, a contrast of 8 points.", "The absorption of a small sphere of it in water has no strong, clear peak between 0.5 and 5 eV, but rises to 93 μm² per μm³ by 5 eV. The sphere's plasmon needs ε₁ near −3.5 and a small ε₂.", "From 0.90 eV to 1.71 eV, ε₁ is negative for one polarisation and positive for another. But to count as hyperbolic it has to be larger in size than ε₂ in both, and no such range is 0.05 eV wide. Within that stretch it comes nearest at 1.44 eV, where ε is −30 + 17i along a, 3.2 + 33i along b and 15 + 37i along c."]}, "run_times": {"this_property": ["r²SCAN single point with independent-particle optics (8 atoms, 420 k-points, 210-point k-mesh for the optics, 99 bands, k·p interpolation between the k-points): 95 s on 4 vCPUs (AMD EPYC)."]}}